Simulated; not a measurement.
{"formula": "C16H15BrN2O", "space_group": "P-1", "property": "relaxed structure and formation energy", "method": {"name": "r²SCAN+rVV10", "program": "dft", "known_error": "On molecular and organic crystals with hydrogen in our tests, none with a Hubbard U, it put 14 formation energies 0.1 eV per atom below their measured enthalpies, and made volumes 5% too small, on average. Its competing phases and elements may have used any of our builds. Put on one zero, their energies agreed within 0.13 meV per atom in nine of ten, but about one magnetic run in fifty ended in another state."}, "notes": ["The hull is built from a list of measured and predicted phases of these elements, in the same method. Most of those were relaxed by a learned potential and then loosely by DFT, which in a few left the potential's cell as it was.", "The formation energy leaves out zero-point energy, which matters with so much hydrogen, and in our tests those of compounds rich in N–H bonds lay 0.06 to 0.19 eV per atom below their measured enthalpies.", "The cohesive energy is relative to free atoms, and not to free molecules.", "An organic compound can lie far above the hull and still keep, since its bonds change only over high barriers.", "The groups are judged by their atoms' distances, and leave out bonds to metals.", "A label such as C1 counts that element's sites, in the structure's order.", "The formation energy is relative to graphite, H₂ molecules, O₂ molecules, N₂ molecules and solid Br₂.", "Our list of phases has no other structure of this formula, so none was compared.", "In a crystal of molecules, the gap in r²SCAN+rVV10 was typically 35 to 45% narrower than by G₀W₀ in our tests."], "values": {"formation_energy_eV_per_atom": -0.091, "energy_above_hull_meV_per_atom": 202, "cohesive_energy_eV_per_atom": 5.01, "band_gap_eV": 2.85, "gap_is_direct": false, "least_direct_gap_eV": 2.89, "density_g_per_cm3": 1.59, "volume_Å3_per_atom": 9.89, "magnetic_order": "none", "covalent_groups_of_non_metals_per_formula_unit": {"C16H15BrN2O": 1}, "dimensions_of_bonding": 0, "is_polar": false, "nearest_neighbours_Å": {"H–N": 1.02, "C–H": 1.08, "C–O": 1.24, "C–N": 1.36, "C–C": 1.38, "C–Br": 1.9}, "neighbours": {"C1, C4, C5, C6, C7, C9, C11 and C15": "1 H at 1.08 to 1.09 Å and 2 C at 1.38 to 1.41 Å (C–C–C 118 to 121°)", "C2": "1 O at 1.24 Å, 1 N at 1.37 Å and 1 C at 1.47 Å", "C3 and C12": "2 C at 1.39 to 1.41 Å and 1 N at 1.36 to 1.43 Å", "C8": "3 C (1 at 1.40, 1 at 1.41 and 1 at 1.47 Å)", "C10": "2 C at 1.39 Å (122° apart) and 1 Br at 1.90 Å", "C13": "2 N at 1.46 and 1.49 Å and 2 C at 1.52 and 1.53 Å", "C14 and C16": "3 H at 1.09 Å and 1 C at 1.52 to 1.53 Å", "H1, H2, H3, H4, H5, H6, H7, H8, H9, H10, H11, H12, H13 and H15": "1 C at 1.08 to 1.09 Å", "H14": "1 N at 1.02 Å, facing 1 O at 1.85 Å (N–H···O 166°)", "O": "1 C at 1.24 Å", "N1": "3 C (1 at 1.37, 1 at 1.43 and 1 at 1.49 Å)", "N2": "1 H at 1.02 Å and 2 C at 1.36 and 1.46 Å (C–N–C 120°)", "Br": "1 C at 1.90 Å"}, "lowest_mixture_of_other_formulas": [{"formula": "C", "share_of_atoms": 0.414}, {"formula": "CH4", "space_group": "I-43m", "share_of_atoms": 0.214, "formation_energy_eV_per_atom": -0.258, "structure_is_from": "the Materials Project"}, {"formula": "NH3·H2O", "space_group": "Pbca", "share_of_atoms": 0.2, "formation_energy_eV_per_atom": -0.675}, {"formula": "NH4Br", "space_group": "P-43m", "share_of_atoms": 0.171, "formation_energy_eV_per_atom": -0.6, "structure_is_from": "the Materials Project"}], "energy_above_that_mixture_meV_per_atom": 202}, "structure": {"cell": {"a": 6.8, "b": 9.729, "c": 11.408, "alpha": 66.68, "beta": 89.29, "gamma": 87.15}, "sites": [["C", "2i", -0.0104, 0.0478, 0.2992], ["C", "2i", 0.017, 0.2882, 0.4577], ["C", "2i", 0.0284, 0.1039, 0.6714], ["C", "2i", 0.0191, 0.4776, 0.2349], ["C", "2i", 0.0562, 0.8308, 0.2502], ["C", "2i", 0.0941, 0.1345, 0.1919], ["C", "2i", 0.1145, 0.551, 0.1208], ["C", "2i", 0.1231, 0.379, 0.3425], ["C", "2i", 0.1593, 0.9163, 0.142], ["C", "2i", 0.1783, 0.0669, 0.1155], ["C", "2i", 0.3174, 0.5234, 0.114], ["C", "2i", 0.3279, 0.3528, 0.336], ["C", "2i", 0.3444, 0.2143, 0.567], ["C", "2i", 0.373, 0.3393, 0.6138], ["C", "2i", 0.4236, 0.426, 0.2191], ["C", "2i", 0.4492, 0.0692, 0.6553], ["H", "2i", 0.0444, 0.7121, 0.2744], ["H", "2i", 0.0333, 0.6278, 0.0379], ["H", "2i", 0.0762, 0.9022, 0.639], ["H", "2i", 0.1383, 0.5057, 0.7567], ["H", "2i", 0.1127, 0.2519, 0.17], ["H", "2i", 0.2256, 0.8655, 0.081], ["H", "2i", 0.3041, 0.4457, 0.5489], ["H", "2i", 0.3085, 0.3101, 0.7081], ["H", "2i", 0.4047, 0.0387, 0.7542], ["H", "2i", 0.3931, 0.5799, 0.0248], ["H", "2i", 0.4224, 0.978, 0.6257], ["H", "2i", 0.3932, 0.9133, 0.351], ["H", "2i", 0.4195, 0.5962, 0.7869], ["H", "2i", 0.4248, 0.7446, 0.5613], ["H", "2i", 0.5303, 0.3529, 0.6211], ["O", "2i", 0.1652, 0.7111, 0.5385], ["N", "2i", 0.1298, 0.1938, 0.5583], ["N", "2i", 0.4258, 0.2518, 0.4399], ["Br", "2i", 0.3329, 0.1836, 0.9745]], "relaxed_in": "r²SCAN+rVV10", "before_relaxation": {"source": "a measured one from the Crystallography Open Database", "space_group": "P-1", "cell": {"a": 6.886, "b": 9.951, "c": 11.67, "alpha": 65.4, "beta": 88.45, "gamma": 86.19}, "sites": [["C", "2i", 0.0021, 0.042, 0.3013], ["C", "2i", 0.0132, 0.2848, 0.4548], ["C", "2i", 0.0184, 0.1062, 0.6698], ["C", "2i", 0.023, 0.4746, 0.2335], ["C", "2i", 0.0627, 0.8317, 0.252], ["C", "2i", 0.103, 0.1284, 0.1946], ["C", "2i", 0.1204, 0.5491, 0.1227], ["C", "2i", 0.1217, 0.3761, 0.3408], ["C", "2i", 0.1625, 0.9175, 0.1442], ["C", "2i", 0.1826, 0.0645, 0.1175], ["C", "2i", 0.321, 0.523, 0.1196], ["C", "2i", 0.3246, 0.3513, 0.3383], ["C", "2i", 0.3339, 0.2146, 0.5675], ["C", "2i", 0.3563, 0.3399, 0.6087], ["C", "2i", 0.4222, 0.4264, 0.2243], ["C", "2i", 0.4351, 0.0722, 0.658], ["H", "2i", 0.0498, 0.7298, 0.2724], ["H", "2i", 0.052, 0.6169, 0.0498], ["H", "2i", 0.0534, 0.9156, 0.645], ["H", "2i", 0.1142, 0.5091, 0.7633], ["H", "2i", 0.1175, 0.2301, 0.1746], ["H", "2i", 0.2163, 0.8758, 0.0896], ["H", "2i", 0.2936, 0.4319, 0.5467], ["H", "2i", 0.2947, 0.315, 0.6911], ["H", "2i", 0.3861, 0.0483, 0.7435], ["H", "2i", 0.3894, 0.5732, 0.0433], ["H", "2i", 0.4094, 0.992, 0.6335], ["H", "2i", 0.4244, 0.9164, 0.3442], ["H", "2i", 0.4409, 0.5898, 0.7804], ["H", "2i", 0.475, 0.747, 0.557], ["H", "2i", 0.4948, 0.3531, 0.6146], ["O", "2i", 0.1665, 0.7163, 0.5444], ["N", "2i", 0.1215, 0.1955, 0.5572], ["N", "2i", 0.4172, 0.2491, 0.4428], ["Br", "2i", 0.3296, 0.1816, 0.9748]]}}, "measured": ["Measured at 193 K: a = 6.886 Å, b = 9.951 Å, c = 11.670 Å, α = 65.40°, β = 88.45° and γ = 86.19° (Acta Crystallographica E, 2004; COD 2204552). The relaxed volume is 4.6% smaller. In the measured cell, the relaxed fractional coordinates put every atom but H within 0.13 Å of its measured place, and every H within 0.35 Å. A measured place of H is often rough, above all where it was found with X-rays, which hardly see H and put it too near the atom that it is bonded to."], "notes_on_the_results": {"notes": ["DFT reaches this structure both by itself and after a learned potential has taken the relaxation's first steps. No distortion of lower symmetry was looked for, except any that an order of spins or orbitals brings, so the crystal may be unstable against one.", "The strongest bonds, judged by their lengths, form separate C₁₆H₁₅ON₂Br groups, and the shortest contact between those is H–O at 1.85 Å. Between atoms other than H it is O–N at 2.85 Å.", "No moments survive from a start with parallel spins.", "The band gap is indirect, from the zone-boundary point k = (0.5, 0.5, 0) to a point near k = (0.03, −0.33, 0.24). The least direct gap lies at a point near k = (0.18, 0.58, 0.31). Here k is in the reciprocal axes of the conventional cell."]}, "run_times": {"relaxation_and_ground_state": ["The learned potential PET-MAD, first guess at the structure, which DFT may not use (70 atoms): 60 s on 4 vCPUs (AMD EPYC).", "r²SCAN+rVV10 single point, 2 runs (70 atoms, 18 k-points, spin-polarised): 23 to 25 s each on 16 vCPUs (Intel Xeon).", "r²SCAN+rVV10 relaxation, 4 runs (70 atoms): from 13 s (18 k-points, 2 steps) to 57 s (18 k-points, 14 steps) on 16 vCPUs (Intel Xeon), summing to 2.3 min.", "r²SCAN+rVV10 single point with band energies, 3 runs (70 atoms, 18 k-points): from 17 s (bands at 30 k-points) to 40 s (bands at 95 k-points) on 16 vCPUs (Intel Xeon), summing to 95 s.", "Together these used 79 vCPU-minutes."]}}